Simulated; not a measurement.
{"formula": "Sc2Rh2Ga3", "space_group": "C2/m", "property": "Bader charges", "method": {"name": "r²SCAN, with Bader's analysis of the density", "program": "our DFT code", "known_error": "In our tests on over 100 crystals, our DFT code's and VASP's mean charges of an element differed by 0.01 e in the median, and by about 0.3 e at most, in perchlorates, where our DFT code's match a calculation with all the electrons."}, "notes": ["Sites are numbered by element in the order of the structure's list, and are given only where an element's atoms differ by 0.05 e or more.", "A Bader charge is not an oxidation state: in a salt it's usually smaller, and in an alloy it also counts how the atoms share the space.", "Our own script averages the atoms' charges, and gives any maximum of the density on a bond between two like atoms of a non-metal or metalloid to those atoms.", "Electrons between the atoms, as in an electride, count as an atom's unless the density has a maximum there."], "structure": {"cell": {"a": 9.286, "b": 4.124, "c": 6.533, "beta": 110.71}, "sites": [["Sc", "4i", 0.3492, 0, 0.2238], ["Rh", "4i", 0.3622, 0, 0.7989], ["Ga", "2a", 0, 0, 0], ["Ga", "4i", 0.1256, 0, 0.4495]], "relaxed_in": "r²SCAN", "starting_structure": "a calculated one from the Alexandria database"}, "values": {"mean_charges_e": {"Sc": 1.59, "Rh": -1.44, "Ga": -0.1}, "charges_of_unlike_sites_e": {"Ga1": 0.09, "Ga2": -0.19}, "mean_basin_volumes_Å3": {"Sc": 11.3, "Rh": 22.1, "Ga": 16.7}}, "ground_state": {"method": "r²SCAN", "program": "our DFT code", "energy_above_hull_meV_per_atom": 54, "magnetic_order": "none"}, "run_times": {"this_property": ["Our DFT code, r²SCAN single point with Bader charges (7 atoms, 800 k-points): 15 s on 16 vCPUs (AMD EPYC)."]}}